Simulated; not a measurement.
{"formula": "HfRhGa2", "space_group": "Cmcm", "property": "plasma frequency and Fermi velocity", "method": {"name": "r²SCAN", "program": "The DFT code and BoltzTraP2 26.3.1", "known_error": "In our tests on 28 metals, its plasma frequencies missed the measured ones by 13% in the median and were mostly too high, most of all in the magnets Fe and FeSn, at 1.7 and 2.6 times the measured."}, "notes": ["BoltzTraP2 interpolated the bands from 701 irreducible k-points. The sums over the Fermi surface are at 300 K, without spin–orbit coupling. The plasma frequency is Drude's, unscreened. All electrons are taken to have one mean free path λ, which isn't calculated. Correlations that make electrons heavier are left out."], "values": {"plasma_frequency_eV": 4.21, "rms_fermi_velocity_1e5_m_per_s": 5.29, "resistivity_times_mean_free_path_1e-16_ohm_m2": 16.0, "lowest_plasma_frequency_eV": 3.27, "highest_plasma_frequency_eV": 4.96, "resistivity_times_mean_free_path_along_best_axis_1e-16_ohm_m2": 11.3, "resistivity_times_mean_free_path_along_worst_axis_1e-16_ohm_m2": 24.6}, "structure": {"cell": {"a": 4.194, "b": 9.672, "c": 6.376}, "sites": [["Hf", "4c", 0, 0.0815, 0.25], ["Rh", "4c", 0, 0.7981, 0.25], ["Ga", "8f", 0, 0.3706, 0.0484]], "relaxed_in": "r²SCAN", "starting_structure": "a calculated one from the Alexandria database"}, "ground_state": {"method": "r²SCAN", "program": "dft", "energy_above_hull_meV_per_atom": 34, "magnetic_order": "none"}, "notes_on_the_results": {"notes": ["The plasma frequency is 4.96 eV along a, 4.24 along b and 3.27 along c, with a root mean square of 4.21. On their own k-mesh, these sums have 0.39 states per eV and atom at the Fermi level.", "The resistivity times λ is 11.3 × 10⁻¹⁶ Ω m² along a, 16.9 along b and 24.6 along c, with a harmonic mean of 16.0.", "The remaining notes are on the crystal's structure and ground state.", "The crystal lies 34 meV per atom above another structure of this formula, one from Alexandria in space group I4mm."]}, "run_times": {"this_property": ["r²SCAN single point with band energies (8 atoms, 320 k-points, bands at 108 k-points): 22 s on 4 vCPUs (Intel Xeon).", "r²SCAN single point with band energies, 4 runs (8 atoms, 320 k-points): from 10 s (bands at 308 k-points) to 16 s (bands at 320 k-points) on 16 vCPUs (AMD EPYC), summing to 55 s.", "BoltzTraP2, band interpolation and Boltzmann transport, 3 runs (8 atoms): from 5 s (6 bands, 108 irreducible k-points) to 9 s (6 bands, 701 irreducible k-points) on 4 vCPUs (AMD EPYC), summing to 21 s.", "Together these used 18 vCPU-minutes."]}}